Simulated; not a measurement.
{"formula": "RhSbS3", "space_group": "Pnma", "property": "point defect", "of": {"defect": "Co on Rh's site"}, "method": {"name": "HSE06 supercell at one k-point, with the atoms held where r²SCAN left them after a search in PBEsol, and corrected for its size", "program": "VASP 6.6.1, with our DFT code for the band gap and the permittivities, our DFT code for the step to the valence-band top, and pydefect 0.10.1 for the correction", "known_error": "Twelve levels of V to Ni in five semiconductors, none an oxide or halide, lay 0.2 eV too near the valence band on average and up to 0.75. Any check of this hybrid's levels against measurement, here or in the notes, used r²SCAN's step from the supercell's highest filled level to the valence-band top. None was repeated with the hybrid's own step, which is used here. That step is calculated in our DFT code, and is taken to be the same in VASP."}, "notes": ["Charges from +4 to −2 were calculated, in a supercell of 60 atoms whose images lie 9.5 Å apart. There, at one mean-value k-point, away from Γ, VASP relaxed 32 defect structures with PBEsol, and then, with r²SCAN, the best at each charge that the defect held. A relaxation stops, often at its first step in the second functional, once it is predicted to gain under 4 meV more in the first or 8 meV in the second, and that gain is counted. One that runs out of steps may have up to 50 meV left. The size correction (after Kumagai and Oba) uses a static permittivity of 17 to 46 by axis.", "Where Co has a partly filled d or f shell, its levels are less sure, since its structures and spins come from semilocal functionals, and a hybrid too can misplace such a shell.", "An electron that might trap itself beside it wasn't sought. Only the nearest neighbours are listed, so longer bonds may be left out."], "caution": "Some of these results are doubtful; see the notes after them.", "structure": {"cell": {"a": 8.754, "b": 3.666, "c": 12.498}, "sites": [["Rh", "4c", 0.1637, 0.25, 0.048], ["Sb", "4c", 0.0108, 0.25, 0.6697], ["S", "4c", 0.1745, 0.25, 0.4948], ["S", "4c", 0.2989, 0.25, 0.2109], ["S", "4c", 0.4952, 0.25, 0.6014]], "relaxed_in": "r²SCAN", "starting_structure": "a calculated one from the Alexandria database"}, "values": {"host_band_gap_eV": 1.24, "stable_charges": [0, -1], "transition_levels": [{"charges": "0/-1", "above_valence_band_eV": 0.74, "below_conduction_band_eV": 0.5}]}, "ground_state": {"method": "r²SCAN", "program": "our DFT code", "energy_above_hull_meV_per_atom": 12, "magnetic_order": "none"}, "notes_on_the_results": {"notes": ["VASP then ran HSE06 on two of the defect's structures and on the perfect cell, with the atoms held. Those are the states that were stable in r²SCAN or might become so, with any other spin that lay lowest in PBEsol but that neither of the two could hold, and the hybrid hasn't tested any other charge. The valence-band top is the perfect cell's highest level, moved by HSE06's own step from its k-point to the true top, and the gap of 1.2 eV is HSE06's by our DFT code. These values leave out spin–orbit coupling, which hardly changes the ground state's gap. The step from the perfect cell's highest filled level to the valence-band top is 0.38 eV, by two HSE06 runs in our DFT code on r²SCAN's structures: the perfect supercell at its one k-point, and the crystal's own cell on a k-mesh. Having only one k-point shifts that level, usually downwards through the exact exchange, and counting the step from it cancels that error.", "As the Fermi level rises through the gap, the defect's charge goes from 0 to −1. (0/−1) lies 0.74 eV above the valence-band top and 0.50 eV below the conduction-band bottom. No positive state was found to be stable in the gap.", "Counting from the valence-band top, the study from r²SCAN's energies, in the same gap, has (0/−1) at 1.00 eV.", "At a charge of 0, it has 6 S at 2.25 to 2.32 Å, where Rh had 6 S at 2.35 to 2.41 Å. At a charge of −1, with one unpaired electron and 85% of the atoms' spin on one Co, it has 6 S at 2.26 to 2.49 Å, where Rh had 6 S at 2.35 to 2.41 Å.", "In r²SCAN another spin lay about as low at a charge of −1. The hybrid may not have been run with that spin, so such a charge may be more stable than it seems here.", "The remaining notes are on the crystal's structure and ground state.", "Without spin–orbit coupling, a narrow gap in r²SCAN of a compound of Sb, Te, Hg or Tl can be too wide as well as too narrow."]}, "run_times": {"this_property": ["Our DFT code, r²SCAN single point (20 atoms, 30 k-points): 11 s on 4 vCPUs (Intel Xeon).", "Our DFT code, HSE06 single point with band energies (20 atoms, 48 k-points, bands at 6 k-points): 90 s on 32 vCPUs (AMD EPYC).", "Our DFT code, HSE06 single point (20 atoms, 48 k-points): 70 s on 32 vCPUs (AMD EPYC).", "Our DFT code, r²SCAN single point with band energies (20 atoms, 48 k-points, bands at 4 k-points): 37 s on 4 vCPUs (Intel Xeon).", "Our DFT code, r²SCAN DFPT Γ-point phonons, permittivity and Born charges with their ground state (20 atoms, 60 k-points, further k-points of its own for the field's response): 1.9 min on 16 vCPUs (AMD EPYC).", "pydefect, finite-size charge corrections, 35 runs: 2 to 4 s each on 4 vCPUs, summing to 86 s.", "Our DFT code, HSE06 single point of the perfect supercell for the step to the valence-band top (60 atoms, 1 k-point): 37 s on 16 vCPUs (Intel Xeon).", "Our DFT code, HSE06 single point with band edges for the step to the valence-band top (20 atoms, 42 k-points): 36 s on 16 vCPUs (Intel Xeon).", "Its runs, timed or not, include those on the perfect crystal, and the semilocal search for the defect's structures."]}}